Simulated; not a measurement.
{"formula": "RbFeF4", "space_group": "P4/mmm", "property": "refractive index and optical absorption", "method": {"name": "r²SCAN+U by independent particles, moved to HSE06's gap, without excitons, local fields, phonons or spin–orbit coupling", "program": "dft", "known_error": "We have no test on magnets, and in our tests on 54 other crystals with direct gaps over 1.2 eV, it missed the refractive index measured below the gap by 3% on average."}, "notes": ["In a magnet one shift for all transitions is crude, and those within an ion's own shell, which colour many such crystals, are missing.", "The onsets share the error of HSE06's gap. In our tests on 44 magnetic insulators of 3d metals, HSE06 missed the measured gap, mostly an edge of absorption, by 0.7 eV on average, and was usually too wide.", "The remaining notes are on the crystal's structure and ground state.", "A real form can lie above another if it is made at high pressure or temperature. DFT can also misrank two forms, as r²SCAN puts rutile above anatase, and hcp Co above bcc.", "In our tests on five chlorides and bromides, the gap in r²SCAN with a U was up to 1.5 eV too narrow. We have tested no fluoride, whose gap may be several eV too narrow.", "r²SCAN+U can choose the wrong magnetic order, or give one to a crystal that really has none."], "values": {"refractive_index_at_long_wavelengths": 1.5, "electronic_permittivity": 2.25, "refractive_index_at_589_nm": 1.52, "refractive_index_at_589_nm_by_polarisation": {"across c": 1.51, "along c": 1.53}, "birefringence_at_long_wavelengths": 0.022, "birefringence_at_589_nm": 0.025, "abbe_number": 43, "onset_of_direct_absorption_at_1_per_μm_eV": 5.13, "onset_above_band_gap_eV": 0.22, "onset_of_direct_absorption_at_10_per_μm_eV": 5.87, "direct_absorption_at_589_nm_per_μm": 0, "efficiency_of_an_ideal_solar_cell_0.5_μm_thick_by_direct_absorption_percent": 0.0}, "structure": {"cell": {"a": 3.888, "c": 6.427}, "sites": [["Rb", "1a", 0, 0, 0], ["Fe", "1d", 0.5, 0.5, 0.5], ["F", "2e", 0, 0.5, 0.5], ["F", "2h", 0.5, 0.5, 0.2058]], "relaxed_in": "r²SCAN+U (U = 2.5 eV on Fe)", "starting_structure": "a calculated one from the Materials Project"}, "ground_state": {"method": "r²SCAN+U", "program": "dft", "energy_above_hull_meV_per_atom": 18, "magnetic_order": "antiferromagnetic"}, "notes_on_the_results": {"notes": ["Every transition is moved up by 1.32 eV, which makes the least direct gap 4.93 eV, as in HSE06. That is also its band gap, to within 0.02 eV.", "The transition across r²SCAN+U's least direct gap is forbidden or nearly so: its Kane energy 2|p|²/m is under 0.01 eV. The first transition at that point whose mean Kane energy is 1 eV or more lies 1.83 eV higher.", "Some polarisation reaches 1 per μm at 5.10 eV, and each has done so by 5.82 eV. But they don't all reach it at once until 6.00 eV. By axis, it is first reached at 5.82 eV across c and 5.10 eV along c.", "Up to 12 eV, the mean ε₂, smoothed by 0.1 eV, has 6 peaks, of which the lowest in energy and the most prominent are 1.1 at 6.0 eV, 2.4 at 6.4 eV, 1.8 at 7.2 eV and 1.9 at 7.9 eV.", "The remaining notes are on the crystal's structure and ground state.", "The crystal lies 18 meV per atom above another structure of this formula, a measured one (COD 1000439) in space group Pbcm."]}, "run_times": {"this_property": ["HSE06 single point with band energies (12 atoms, 32 k-points, bands at 2 k-points, spin-polarised): 15 s on 16 vCPUs (AMD EPYC).", "r²SCAN+U single point with independent-particle optics (12 atoms, 200 k-points, 100-point k-mesh for the optics, 104 bands, k·p interpolation between the k-points, spin-polarised): 82 s on 4 vCPUs (AMD EPYC).", "r²SCAN+U single point with independent-particle optics (12 atoms, 200 k-points, 1 k-point for the optics, 33 empty bands, spin-polarised): 43 s on 4 vCPUs (AMD EPYC).", "Together these used 12 vCPU-minutes."]}}